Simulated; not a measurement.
{"formula": "Au3Sn2Ge", "space_group": "Cmc2_1", "property": "orbital make-up of the electronic states", "method": {"name": "r²SCAN, with Löwdin's projections of the states", "program": "our DFT code", "known_error": "In our tests on 61 crystals, our DFT code and VASP agreed within 0.05 eV on a centre and 1 point on a share nine times in ten, but another choice of orbitals often changes a share by 10 to 60% of itself, and typically moves a centre by 0.1 eV, or by 0.3 for an early metal's d and 0.7 for a metal's p."}, "notes": ["Our DFT code projects the states on free atoms' orbitals, made orthogonal by Löwdin's method, and our own script averages over energy, so counts and shares are approximate.", "A shell's centre is the mean energy of the middle 80% of its filled states, over all its element's atoms, and its marks are the means around their 10% and 90% points. Its count includes its share of the bonds, so a formally empty shell has one too.", "Energies are from the Fermi level, and states are counted down to −12 eV, or −17 for Sn 5s, Sn 5p, Ge 4s and Ge 4p. A shell may have gaps between its marks, so its centre is a mean and needn't be a level. Weight in a distant band can pull a mark far out, and the centre too.", "Densities of states are of both spins, and are converged to about 5%, except beside narrow peaks and in dips. Those at the Fermi level are averaged over about 0.1 eV, so beside a steep edge they take in its tail.", "The rest of the states lies in shells that aren't named, such as most elements' outer s, or in no orbital, as between the atoms. Most metals' empty p shells aren't projected on, so their neighbours' counts and shares take in part of that weight.", "These states are calculated without spin–orbit coupling, which would split Au 5d and Sn 5p."], "caution": "The crystal's structure or ground state is in some doubt; see the notes after the results.", "structure": {"cell": {"a": 11.293, "b": 8.631, "c": 5.506}, "sites": [["Au", "4a", 0, 0.0697, 0], ["Au", "8b", 0.1422, 0.4335, 0.4887], ["Sn", "8b", 0.1764, 0.1381, 0.659], ["Ge", "4a", 0, 0.347, 0.1443]], "relaxed_in": "r²SCAN", "starting_structure": "a calculated one from the Alexandria database"}, "values": {"filled_shells": {"Au 5d": {"electrons_per_atom": 9.6, "centre_eV": -5.03, "lower_mark_eV": -6.4, "upper_mark_eV": -3.5}, "Sn 5s": {"electrons_per_atom": 1.7, "centre_eV": -6.98, "lower_mark_eV": -9.4, "upper_mark_eV": -1.8}, "Sn 5p": {"electrons_per_atom": 2.5, "centre_eV": -3.26, "lower_mark_eV": -7.0, "upper_mark_eV": -0.4}, "Ge 4s": {"electrons_per_atom": 1.7, "centre_eV": -8.32, "lower_mark_eV": -10.7, "upper_mark_eV": -2.0}, "Ge 4p": {"electrons_per_atom": 2.8, "centre_eV": -3.53, "lower_mark_eV": -6.9, "upper_mark_eV": -0.4}}, "states_at_the_fermi_level_per_eV_per_atom": 0.4, "mean_states_per_eV_per_atom_in_ranges_from_the_fermi_level": {"−1.5 to 0 eV": 0.43, "−0.3 to 0 eV": 0.47, "0 to 0.3 eV": 0.34, "0 to 1.5 eV": 0.31}, "shares_at_the_fermi_level_percent": {"Sn 5p": 44, "Ge 4p": 22, "Au 5d": 13, "Sn 5s": 7, "Ge 4s": 3, "the rest": 12}, "states_at_the_fermi_level_per_eV_per_atom_of_its_element": {"Au 5d": 0.1, "Sn 5s": 0.081, "Sn 5p": 0.52, "Ge 4s": 0.061, "Ge 4p": 0.51}}, "ground_state": {"method": "r²SCAN", "program": "our DFT code", "energy_above_hull_meV_per_atom": 76, "magnetic_order": "none"}, "notes_on_the_results": {"notes": ["Within 1.5 eV of the Fermi level the density of states, per eV and atom and averaged over about 0.1 eV, is highest (0.50) at −0.40 eV. Within 1.5 eV of the Fermi level it is lowest (0.21) at +0.85 eV.", "The remaining notes are on the crystal's structure and ground state.", "Started from a learned potential's guess instead, DFT relaxes the crystal into another form, with space group Cmcm and 21.88 Å³ per atom, which is 28 meV per atom lower, and which the energy above the hull doesn't count."]}, "run_times": {"this_property": ["Our DFT code, r²SCAN single point with density of states (12 atoms, 175 k-points, 1,200-point k-mesh for the density of states): 53 s on 16 vCPUs (AMD EPYC)."]}}